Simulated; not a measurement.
{"guest": "Sn", "face": "Mo(321)", "about": "Sn in place of Mo, from the face inwards. That bears on whether it gathers at the face of a growing film of Mo, or is buried in it. The face was cut from the crystal with a = 3.15 Å. It has narrow (110) terraces, between close-packed steps.", "method": "Plane-wave PAW DFT in VASP 6.6.1, with its usual datasets at 450 eV. rev-vdW-DF2 made the structures, from the proposals of the learned potential PET-MAD. RPBE, BEEF-vdW and r²SCAN+rVV10 are single points on those, with all lengths scaled to each one's own lattice. The face is an ideal one, in a small cell with no other defect, and energies are electronic unless they say otherwise. The slab is Mo39, 9.9 Å thick with its lowest 12 atoms held, in a cell of 0.56 nm² by 23.6 Å. Its k-mesh is 3×3 for structures and 4×5 shifted for energies, which are extrapolated from a Gaussian smearing of 0.2 eV, and have a dipole correction. The slab's runs have no spin, and each state was tested for a magnet from one start in rev-vdW-DF2. Against rev-vdW-DF2's, lengths are +0.9% in RPBE, +0.6% in BEEF-vdW, +0.0% in r²SCAN+rVV10. The guest is counted from solid α-Sn, and the atom that it replaces from solid Mo.", "search": "One Mo atom was replaced in each of 4 of its planes. At each site, PET-MAD relaxed 32 starts up to 1.5 Å off the site, and DFT the lowest one or two that stayed within 2.4 Å of it and left the other atoms on theirs. Any structure in which whole planes of the film had slid was set aside, even if lower, since these values are for the unfaulted film. The guest may be lower between the atoms, on top of the face, or where a neighbour has filled the site, none of which is sought here, and nor is any barrier.", "known_errors": ["Our check against measurements, mostly quoted ones, had only lone atoms in pure metals, with no halogen and only two on a lattice site. It added the interstitials' zero-point energies. For the deepest H's energy against the enthalpy of solution in the bulk, in 14 cases (H), rev-vdW-DF2 was off by a mean 0.11 eV (24% of their mean size), and by 21% in the changes between them, which met our mark. The first figure is 42% in RPBE, 52% in BEEF-vdW and 23% in r²SCAN+rVV10. For the face's state against the deepest, beside the enthalpy of segregation, in 15 cases (C, S, Si and H), rev-vdW-DF2 was off by a mean 0.29 eV (23% of their mean size), and by 56% in the changes between them, which missed our mark. The first figure is 25% in RPBE, 25% in BEEF-vdW and 30% in r²SCAN+rVV10. Those on a lattice site were off by 0.70 eV (50%) and 0.75 eV (79%), against measurements that we had marked beforehand as weak.", "In random samples, the differences between a case's states and tops moved by a mean 0.01 eV (1% of their mean size) and at most 0.10 eV, in 174 cases, with two more k-points each way in rev-vdW-DF2. Lone atoms' formation energies then moved by a mean 0.01 eV (1% of their mean size) and at most 0.14 eV, in 171 cases. The Bader charges' grid wasn't tested.", "Our DFT code, a second code with its own datasets, differed on the energies between states and tops by a mean 0.02 eV (1% of their mean size) and at most 0.14 eV, in 122 cases, and in r²SCAN+rVV10 by a mean 0.02 eV (1% of their mean size) and at most 0.15 eV, in 122 cases. It didn't repeat the formation energies.", "On lattice sites, a larger slab moved those differences in rev-vdW-DF2 by a mean 0.11 eV (13% of their mean size) and at most 0.53 eV, in 18 cases, and the formation energies by a mean 0.09 eV (5% of their mean size) and at most 0.59 eV, in 20 cases.", "Between the atoms, a larger slab moved those differences in rev-vdW-DF2 by a mean 0.08 eV (4% of their mean size) and at most 0.37 eV, in 9 cases, and the formation energies by a mean 0.05 eV (4% of their mean size) and at most 0.20 eV, in 9 cases.", "With three times the starts, on the same potential, 1 of 119 states and 1 of 15 tops were new or over 0.05 eV lower."], "sites": [{"site_under_the_outermost_atoms_Å": 0.0, "the_guest_lies": "in the site", "formation_energy_eV": {"rev-vdW-DF2": -1.97, "RPBE": -1.8, "BEEF-vdW": -1.88, "r²SCAN+rVV10": -2.13, "range": "0.33 eV, 17% of their mean size", "signs": "agree"}, "energy_over_that_at_4.0_Å_eV": {"rev-vdW-DF2": -2.69, "RPBE": -2.62, "BEEF-vdW": -2.63, "r²SCAN+rVV10": -2.75, "range": "0.13 eV, 5% of their mean size", "signs": "agree"}, "in_rev-vdW-DF2": {"move_off_the_site_Å": 0.49, "height_over_the_clean_face's_outermost_atoms_Å": 0.48, "nearest_neighbours_Å": {"Mo": [2.8, 2.85, 2.95, 2.99, 2.99, 3.16, 3.22]}, "bader_charge_e": -0.2, "largest_move_of_a_film_atom_Å": 0.12, "it_and_its_neighbours_Å": "Sn 0.00 0.00 0.48; Mo -2.75 -0.07 -0.02; Mo 2.80 -0.10 -0.04; Mo 1.05 1.94 -1.48; Mo -0.79 -0.54 -2.36; Mo 1.02 -2.52 -0.77; Mo -1.70 1.85 -1.43; Mo -1.73 -2.43 -0.73"}}, {"site_under_the_outermost_atoms_Å": 0.7, "the_guest_lies": "in the site", "formation_energy_eV": {"rev-vdW-DF2": -1.48, "RPBE": -1.31, "BEEF-vdW": -1.39, "r²SCAN+rVV10": -1.58, "range": "0.27 eV, 19% of their mean size", "signs": "agree"}, "energy_over_that_at_4.0_Å_eV": {"rev-vdW-DF2": -2.2, "RPBE": -2.13, "BEEF-vdW": -2.14, "r²SCAN+rVV10": -2.19, "range": "0.07 eV, 3% of their mean size", "signs": "agree"}, "in_rev-vdW-DF2": {"move_off_the_site_Å": 0.65, "height_over_the_clean_face's_outermost_atoms_Å": -0.12, "nearest_neighbours_Å": {"Mo": [2.8, 2.84, 2.85, 2.87, 3.09, 3.13, 3.17, 3.23]}, "bader_charge_e": -0.14, "largest_move_of_a_film_atom_Å": 0.1, "it_and_its_neighbours_Å": "Sn 0.00 0.00 -0.12; Mo 1.00 -2.23 -1.49; Mo -2.76 0.26 -0.75; Mo -0.92 2.69 -0.01; Mo 2.79 0.19 -0.76; Mo -1.76 -2.17 -1.44; Mo 1.84 2.54 -0.02; Mo -0.81 -0.28 -3.17; Mo 1.00 2.16 -2.31"}}, {"site_under_the_outermost_atoms_Å": 2.3, "the_guest_lies": "in the site", "formation_energy_eV": {"rev-vdW-DF2": 0.94, "RPBE": 1.05, "BEEF-vdW": 0.95, "r²SCAN+rVV10": 0.84, "range": "0.21 eV, 22% of their mean size", "signs": "agree"}, "energy_over_that_at_4.0_Å_eV": {"rev-vdW-DF2": 0.22, "RPBE": 0.22, "BEEF-vdW": 0.2, "r²SCAN+rVV10": 0.23, "range": "0.03 eV, 14% of their mean size", "signs": "agree"}, "in_rev-vdW-DF2": {"move_off_the_site_Å": 0.03, "height_over_the_clean_face's_outermost_atoms_Å": -2.32, "nearest_neighbours_Å": {"Mo": [2.77, 2.78, 2.78, 2.79, 2.8, 2.8, 2.81, 2.82, 3.0, 3.03, 3.1, 3.12, 3.14, 3.15]}, "bader_charge_e": -0.01, "largest_move_of_a_film_atom_Å": 0.3, "it_and_its_neighbours_Å": "Sn 0.00 0.00 -2.32; Mo 1.09 0.51 0.18; Mo -2.78 -0.02 -2.31; Mo 2.78 -0.02 -2.32; Mo 0.94 1.99 -4.03; Mo -0.97 2.46 -1.39; Mo 0.94 -2.50 -3.17; Mo -0.96 -0.53 -4.90; Mo -1.05 -2.05 -0.70; Mo -1.88 0.42 -0.01; Mo 1.73 -1.93 -0.74; Mo 1.80 2.35 -1.38; Mo -1.82 1.92 -3.98; Mo 1.80 -0.51 -4.84; Mo -1.81 -2.45 -3.13"}}, {"site_under_the_outermost_atoms_Å": 4.0, "the_guest_lies": "in the site", "formation_energy_eV": {"rev-vdW-DF2": 0.72, "RPBE": 0.82, "BEEF-vdW": 0.74, "r²SCAN+rVV10": 0.61, "range": "0.21 eV, 29% of their mean size", "signs": "agree"}, "in_rev-vdW-DF2": {"move_off_the_site_Å": 0.02, "height_over_the_clean_face's_outermost_atoms_Å": -4.0, "nearest_neighbours_Å": {"Mo": [2.79, 2.79, 2.79, 2.79, 2.8, 2.81, 2.83, 2.83, 3.13, 3.15, 3.15, 3.16, 3.16, 3.19]}, "bader_charge_e": -0.14, "largest_move_of_a_film_atom_Å": 0.1, "it_and_its_neighbours_Å": "Sn 0.00 0.00 -4.00; Mo 0.92 1.99 -5.72; Mo 0.92 -2.48 -4.87; Mo -2.79 0.01 -3.98; Mo 2.79 0.01 -3.97; Mo -0.92 2.49 -3.09; Mo -0.93 -2.00 -2.25; Mo 0.90 0.51 -1.37; Mo -0.96 -0.51 -6.61; Mo -1.82 -2.41 -4.83; Mo -1.84 1.92 -5.68; Mo 1.82 2.42 -3.12; Mo 1.79 -0.48 -6.56; Mo 1.82 -1.93 -2.29; Mo -1.85 0.48 -1.45"}}], "doubts": ["Some of these results are doubtful; see the notes after them."], "notes_on_the_results": {"doubts": ["The state at 0.7 Å may be a magnet, as its test with spin gave no usable energy."]}, "run_times": ["rev-vdW-DF2 single points on a crystal at several volumes in VASP, 2 runs (1 to 2 atoms): 353 to 444 s each on 16 vCPUs (AMD EPYC).", "RPBE single points on a crystal at several volumes in VASP, 2 runs (1 to 2 atoms): 25 to 39 s each on 16 vCPUs (AMD EPYC, Intel Xeon).", "BEEF-vdW single points on a crystal at several volumes in VASP, 2 runs (1 to 2 atoms): 406 to 420 s each on 16 vCPUs (AMD EPYC, Intel Xeon).", "r²SCAN+rVV10 single points on a crystal at several volumes in VASP, 2 runs (1 to 2 atoms): 94 to 303 s each on 16 vCPUs (AMD EPYC).", "a search with the learned potential PET-MAD, 5 runs (39 atoms): 41 to 47 s each on 16 vCPUs (AMD EPYC).", "rev-vdW-DF2 relaxation of a slab in VASP, with the learned potential PET-MAD choosing the steps, 6 runs (39 atoms): 543 to 836 s each on 16 vCPUs (AMD EPYC, Intel Xeon).", "rev-vdW-DF2 single point on a slab in VASP, with Bader's charges by critic2, 5 runs (39 atoms): 517 to 640 s each on 16 vCPUs (AMD EPYC, Intel Xeon).", "RPBE, BEEF-vdW and r²SCAN+rVV10 single points on a slab in VASP, 5 runs (39 atoms): 1,960 to 3,189 s each on 16 vCPUs (AMD EPYC, Intel Xeon).", "rev-vdW-DF2 test for spin in VASP, 5 runs (39 atoms): 1,044 to 9,353 s each on 16 vCPUs (AMD EPYC)."]}